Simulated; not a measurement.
{"formula": "Nb3Ru3Ir2", "space_group": "Pmmm", "property": "relaxed structure and formation energy", "method": {"name": "r²SCAN", "program": "dft", "known_error": "On alloys and other crystals with few anions or none in our tests, it missed measured formation enthalpies by 0.05 eV per atom and volumes by 1.5% on average. Its competing phases and elements may have used any of our builds. Put on one zero, their energies agreed within 0.13 meV per atom in nine of ten, but about one magnetic run in fifty ended in another state."}, "notes": ["A learned potential took the relaxation's first steps, and DFT finished it. No distortion of lower symmetry was looked for, except any that an order of spins or orbitals brings, so the crystal may be unstable against one.", "The values with spin–orbit coupling rest on a further run, with no atom moved. All the others leave it out.", "The hull is built from a list of measured and predicted phases of these elements, in the same method. Most of those were relaxed by a learned potential and then loosely by DFT, which in a few left the potential's cell as it was.", "In our tests the cohesive energies of 22 transition metals missed by 0.4 eV per atom on average, and a compound carries its elements' errors in proportion.", "The states at the Fermi level are averaged over about 0.1 eV.", "A label such as Nb1 counts that element's sites, in the structure's order.", "The formation energy is relative to bcc Nb, hcp Ru and fcc Ir.", "Our list of phases has no other structure of this formula, so none was compared."], "values": {"formation_energy_eV_per_atom": -0.405, "energy_above_hull_meV_per_atom": 41, "cohesive_energy_eV_per_atom": 6.96, "band_gap_eV": 0.0, "states_at_fermi_level_per_eV_per_atom": 0.61, "unenhanced_sommerfeld_coefficient_mJ_per_K2_per_mol_of_atoms": 1.43, "density_g_per_cm3": 13.11, "volume_Å3_per_atom": 15.3, "magnetic_order": "none", "formation_energy_with_spin_orbit_eV_per_atom": -0.406, "band_gap_with_spin_orbit_eV": 0.0, "states_at_fermi_level_with_spin_orbit_per_eV_per_atom": 0.6, "dimensions_of_bonding": 3, "is_polar": false, "nearest_neighbours_Å": {"Nb–Ru": 2.63, "Nb–Ir": 2.74}, "neighbours": {"Nb1": "4 Ru at 2.73 Å, 4 Ir at 2.82 Å and 4 Nb at 3.01 Å [cuboctahedron]", "Nb2": "6 Ru (2 at 2.63, 2 at 2.69 and 2 at 2.95 Å), 4 Ir at 2.74 Å and 2 Nb at 3.01 Å [cuboctahedron]", "Ru1": "4 Nb at 2.69 Å, 4 Ru at 2.73 Å and 4 Ir at 2.75 Å [cuboctahedron]", "Ru2": "8 Nb (4 at 2.73 and 4 at 2.95 Å) and 4 Ir at 2.88 Å [cuboctahedron]", "Ru3": "4 Nb at 2.63 Å, 4 Ru at 2.73 Å and 4 Ir at 2.81 Å [cuboctahedron]", "Ir": "6 Nb (4 at 2.74 and 2 at 2.82 Å) and 6 Ru (2 at 2.75, 2 at 2.81 and 2 at 2.88 Å) [cuboctahedron]"}, "shortest_distances_of_other_pairs_Å": {"Ir–Ir": 3.79}, "lowest_mixture_of_other_formulas": [{"formula": "Nb3Ru5", "space_group": "Pbam", "share_of_atoms": 0.474, "formation_energy_eV_per_atom": -0.292, "structure_is_from": "our own calculations"}, {"formula": "Nb2RuIr3", "space_group": "Cmmm", "share_of_atoms": 0.474, "formation_energy_eV_per_atom": -0.595, "structure_is_from": "Alexandria"}, {"formula": "Nb3Ir", "space_group": "Pm-3n", "share_of_atoms": 0.053, "formation_energy_eV_per_atom": -0.487, "structure_is_from": "the Materials Project"}], "energy_above_that_mixture_meV_per_atom": 41}, "structure": {"cell": {"a": 3.786, "b": 3.948, "c": 8.191}, "sites": [["Nb", "1a", 0, 0, 0], ["Nb", "2r", 0, 0.5, 0.2767], ["Ru", "1c", 0, 0, 0.5], ["Ru", "1f", 0.5, 0.5, 0], ["Ru", "1h", 0.5, 0.5, 0.5], ["Ir", "2s", 0.5, 0, 0.2558]], "relaxed_in": "r²SCAN", "before_relaxation": {"source": "a calculated one from the Alexandria database", "space_group": "Pmmm", "cell": {"a": 3.835, "b": 3.966, "c": 8.218}, "sites": [["Nb", "1a", 0, 0, 0], ["Nb", "2r", 0, 0.5, 0.2742], ["Ru", "1c", 0, 0, 0.5], ["Ru", "1f", 0.5, 0.5, 0], ["Ru", "1h", 0.5, 0.5, 0.5], ["Ir", "2s", 0.5, 0, 0.2558]]}}, "notes_on_the_results": {"notes": ["No lower state came from starting with parallel or opposed spins."]}, "run_times": {"relaxation_and_ground_state": ["The learned potential PET-MAD, first guess at the structure, which DFT may not use (8 atoms): 14 s on 4 vCPUs (AMD EPYC).", "r²SCAN single point, 10 runs (8 atoms): from 8 s (288 k-points, light settings) to 22 s (252 k-points, spin-polarised, light settings) on 4 vCPUs, summing to 2.6 min.", "r²SCAN single point, 2 runs (16 atoms, 144 k-points, spin-polarised, light settings): 13 to 21 s each on 16 vCPUs (AMD EPYC).", "r²SCAN relaxation, 2 runs (8 atoms): 10 s (294 k-points, 5 steps) and 14 s (720 k-points, 4 steps) on 16 vCPUs (AMD EPYC).", "r²SCAN single point with band energies (8 atoms, 360 k-points, bands at 324 k-points): 9 s on 16 vCPUs (AMD EPYC).", "r²SCAN single point with density of states (8 atoms, 144 k-points, 1,152-point k-mesh for the density of states): 14 s on 4 vCPUs (AMD EPYC).", "r²SCAN+SOC single point with density of states (8 atoms, 144 k-points, 1,152-point k-mesh for the density of states): 23 s on 16 vCPUs (AMD EPYC).", "Together these used 36 vCPU-minutes."]}}